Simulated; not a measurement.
{"formula": "Y2Ag3", "space_group": "I4/mmm", "property": "plasma frequency and Fermi velocity", "method": {"name": "r²SCAN", "program": "The DFT code and BoltzTraP2 26.3.1", "known_error": "In our tests on 28 metals, its plasma frequencies missed the measured ones by 13% in the median and were mostly too high, most of all in the magnets Fe and FeSn, at 1.7 and 2.6 times the measured."}, "notes": ["BoltzTraP2 interpolated the bands from 180 irreducible k-points. The sums over the Fermi surface are at 300 K, without spin–orbit coupling. The plasma frequency is Drude's, unscreened. All electrons are taken to have one mean free path λ, which isn't calculated. Correlations that make electrons heavier are left out."], "structure": {"cell": {"a": 3.671, "c": 16.58}, "sites": [["Y", "4e", 0, 0, 0.3921], ["Ag", "2a", 0, 0, 0], ["Ag", "4e", 0, 0, 0.2073]], "relaxed_in": "r²SCAN", "starting_structure": "a calculated one from the Alexandria database"}, "values": {"plasma_frequency_eV": 4.26, "rms_fermi_velocity_1e5_m_per_s": 4.9, "resistivity_times_mean_free_path_1e-16_ohm_m2": 14.3, "lowest_plasma_frequency_eV": 4.06, "highest_plasma_frequency_eV": 4.36, "resistivity_times_mean_free_path_along_best_axis_1e-16_ohm_m2": 13.9, "resistivity_times_mean_free_path_along_worst_axis_1e-16_ohm_m2": 15.2}, "ground_state": {"method": "r²SCAN", "program": "dft", "energy_above_hull_meV_per_atom": 18, "magnetic_order": "none"}, "notes_on_the_results": {"notes": ["The plasma frequency is 4.36 eV in the ab plane and 4.06 along c, with a root mean square of 4.26. On their own k-mesh, these sums have 0.65 states per eV and atom at the Fermi level.", "The resistivity times λ is 13.9 × 10⁻¹⁶ Ω m² in the ab plane and 15.2 along c, with a harmonic mean of 14.3."]}, "run_times": {"this_property": ["r²SCAN single point with band energies, 3 runs (5 atoms, 512 k-points): from 13 s (bands at 72 k-points) to 23 s (bands at 320 k-points) on 4 vCPUs (AMD EPYC), summing to 55 s.", "BoltzTraP2, band interpolation and Boltzmann transport, 2 runs (5 atoms, 3 bands): 6 s (180 irreducible k-points) and 7 s (72 irreducible k-points) on 4 vCPUs (AMD EPYC).", "Together these used 4.5 vCPU-minutes."]}}